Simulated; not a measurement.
{"material": "amorphous Zr₀.₆Y₀.₄O₁.₈ on 4H-SiC", "family": "amorphous insulators on GaN and silicon carbide", "design": {"channel": "4H-SiC", "host": "Zr", "guest": "Y", "share": 0.4, "nitrogen": 0}, "what": "one cell of amorphous Zr₀.₆Y₀.₄O₁.₈", "formula": "Y14Zr21O63", "method": "Quenched from the melt with the learned potential PET-MAD, which also gave the vibrations, and relaxed with its cell in r²SCAN (our DFT code). The gap with vibrations is from one snapshot, so its difference from the gap at rest is noisy. A gap is at Γ. It passes over one filled level for every 20 anions, and up to as many empty ones that are spread over fewer than ten atoms. The optical permittivity is from r²SCAN in VASP.", "check_against_measurements": {"summary": "Barriers for holes were compared with 18 photoemission values from three groups, mostly of simple oxides on GaN. A change of insulator within one group's values was 0.63 eV off, against 1.03 eV for predicting no change, but among the metal oxides alone it was hardly better than predicting no change. Barriers for electrons failed the same check (1.6 eV off, no better than no change), and oxynitrides, the interface's own dipole and the other properties are unchecked.", "properties": {"barrier for holes": {"bar": "missed, with an error in a change of 0.63 eV, where 0.5 was allowed and predicting no change gives 1.03", "least_change_taken_as_resolved": "0.65 eV"}}, "failed": {"barrier for electrons": "an error in a change of 1.63 eV, against a bar of 0.50 and 1.60 for predicting no change"}}, "known_limit": "Against 12 measured cases on GaN and SiC, ten of this method's conduction edges were within about 0.8 eV, as often high as low. MgO's was about 3 eV too low, and that of an oxide of Al and Ti 1.5 eV too high. So a change in the barrier for electrons between insulators was no better than predicting none.", "caveats": ["By our own rule, a cell is partly crystallised if its cations' strongest Bragg peak is over half a perfect crystal's. Glassy ones have 0.15 to 0.4 of it, and some lie between.", "The hybrid's gaps of these glasses can miss those of real films by about 2 eV either way. Silica's is 9.9 eV against a measured 8.9 (Afanas'ev and Stesmans, 2000), and MgO's barriers on GaN are 2.3 eV for holes and 0.1 for electrons, against a measured 1.2 and 2.8 (Supardan and colleagues, 2019)."], "quench_ps": 13.8, "partly_crystallised": false, "density_g_cm3": 4.972, "optical_permittivity_zz": 4.046, "gap_ev": {"r2scan": 4.344, "hse06": 5.405, "dielectric_dependent_pbe0": 6.143, "dielectric_dependent_pbe0_with_vibrations": 5.889}, "cations": {"Y": {"anions_around": 6.571, "median_bond_angstrom": 2.301}, "Zr": {"anions_around": 6.238, "median_bond_angstrom": 2.116}}, "largest_force_left_ev_angstrom": 0.02, "structure_from_learned_potential": {"lattice_angstrom": [[11.234, 0.0, 0.0], [0.0, 11.234, 0.0], [0.0, 0.0, 11.234]], "sites_fractional": [["O", 0.9851, 0.882, 0.6731], ["Zr", 0.3891, 0.564, 0.765], ["O", 0.6881, 0.9713, 0.0135], ["O", 0.5614, 0.8628, 0.1712], ["Zr", 0.5131, 0.1073, 0.7256], ["Zr", 0.9598, 0.7654, 0.5254], ["O", 0.9639, 0.1192, 0.5623], ["Zr", 0.7346, 0.2888, 0.5081], ["O", 0.0839, 0.3294, 0.8522], ["O", 0.0571, 0.6357, 0.6497], ["Y", 0.1929, 0.5647, 0.5184], ["O", 0.0516, 0.2884, 0.0791], ["O", 0.2285, 0.6238, 0.8455], ["O", 0.8422, 0.7032, 0.3376], ["O", 0.0684, 0.0176, 0.0143], ["Y", 0.5835, 0.3271, 0.2393], ["Y", 0.54, 0.841, 0.98], ["Zr", 0.3905, 0.0981, 0.416], ["O", 0.5222, 0.0323, 0.3329], ["Zr", 0.9939, 0.6474, 0.2409], ["O", 0.2004, 0.1989, 0.5626], ["O", 0.4292, 0.2664, 0.3708], ["Zr", 0.5517, 0.5313, 0.0267], ["Y", 0.8678, 0.0412, 0.3818], ["O", 0.0915, 0.8081, 0.2211], ["O", 0.1326, 0.1159, 0.792], ["O", 0.3072, 0.4279, 0.6615], ["O", 0.9601, 0.5235, 0.8903], ["O", 0.6048, 0.232, 0.8563], ["Zr", 0.0513, 0.2747, 0.4637], ["O", 0.2525, 0.9011, 0.7353], ["O", 0.7415, 0.1148, 0.5266], ["Y", 0.885, 0.2993, 0.2003], ["O", 0.2581, 0.4638, 0.0082], ["O", 0.4538, 0.6686, 0.9064], ["O", 0.0039, 0.1684, 0.2991], ["O", 0.3217, 0.6705, 0.6418], ["O", 0.5619, 0.2685, 0.6223], ["O", 0.6954, 0.5064, 0.8796], ["Zr", 0.0852, 0.4521, 0.0012], ["Zr", 0.0133, 0.1688, 0.9295], ["Y", 0.4305, 0.264, 0.9785], ["Y", 0.3774, 0.8368, 0.5604], ["O", 0.8469, 0.2009, 0.0245], ["O", 0.4652, 0.402, 0.1134], ["O", 0.8385, 0.6343, 0.5871], ["Zr", 0.6242, 0.3951, 0.763], ["O", 0.3594, 0.2029, 0.786], ["Zr", 0.1453, 0.7557, 0.7469], ["Zr", 0.6296, 0.0372, 0.1951], ["O", 0.365, 0.5426, 0.4063], ["O", 0.4657, 0.0263, 0.5794], ["O", 0.9485, 0.4894, 0.1515], ["O", 0.331, 0.7988, 0.3587], ["O", 0.019, 0.9239, 0.4212], ["O", 0.6309, 0.419, 0.4252], ["O", 0.7764, 0.9405, 0.2453], ["Zr", 0.7277, 0.1136, 0.9216], ["Y", 0.6895, 0.6221, 0.4685], ["O", 0.1594, 0.7904, 0.5309], ["O", 0.2774, 0.1664, 0.0342], ["O", 0.0322, 0.7818, 0.8818], ["Y", 0.448, 0.3986, 0.5134], ["O", 0.2679, 0.9847, 0.4928], ["O", 0.6787, 0.0259, 0.7542], ["O", 0.113, 0.6324, 0.0824], ["O", 0.6971, 0.4472, 0.1184], ["Y", 0.2675, 0.0164, 0.9053], ["Zr", 0.8333, 0.0106, 0.6526], ["O", 0.5696, 0.1756, 0.0965], ["O", 0.7797, 0.3699, 0.6633], ["O", 0.4629, 0.9967, 0.8737], ["O", 0.8839, 0.0981, 0.8221], ["O", 0.4222, 0.6409, 0.1338], ["Zr", 0.1808, 0.8977, 0.3523], ["O", 0.4757, 0.4343, 0.8773], ["Zr", 0.2044, 0.2831, 0.719], ["O", 0.16, 0.3453, 0.3496], ["Zr", 0.0582, 0.839, 0.0405], ["O", 0.6648, 0.692, 0.0381], ["O", 0.073, 0.3954, 0.6023], ["O", 0.5285, 0.7293, 0.4785], ["O", 0.891, 0.741, 0.1057], ["O", 0.8827, 0.3409, 0.4201], ["Zr", 0.4476, 0.6743, 0.3196], ["Y", 0.9317, 0.4974, 0.6991], ["Zr", 0.7268, 0.7708, 0.2002], ["Y", 0.184, 0.2112, 0.2042], ["O", 0.7309, 0.1915, 0.2825], ["Y", 0.125, 0.0121, 0.6163], ["O", 0.0523, 0.6241, 0.4026], ["O", 0.2593, 0.053, 0.2858], ["O", 0.8137, 0.8866, 0.5252], ["O", 0.5387, 0.518, 0.6574], ["Y", 0.8221, 0.5703, 0.0118], ["O", 0.6242, 0.6434, 0.2811], ["Zr", 0.282, 0.6508, 0.0204], ["O", 0.2457, 0.8345, 0.0066]]}, "structure_after_r2scan": {"lattice_angstrom": [[11.452, -0.312, 0.179], [-0.312, 11.003, 0.218], [0.179, 0.218, 11.064]], "sites_fractional": [["O", 0.0104, 0.8448, 0.6736], ["Zr", 0.3869, 0.5608, 0.7624], ["O", 0.697, 0.958, 0.0297], ["O", 0.5536, 0.8609, 0.1878], ["Zr", 0.5198, 0.1106, 0.7123], ["Zr", 0.9801, 0.7478, 0.5212], ["O", 0.9575, 0.1081, 0.573], ["Zr", 0.734, 0.2884, 0.4955], ["O", 0.1052, 0.329, 0.8563], ["O", 0.0706, 0.6201, 0.645], ["Y", 0.1948, 0.5538, 0.4995], ["O", 0.0639, 0.2865, 0.0844], ["O", 0.2182, 0.585, 0.8673], ["O", 0.8535, 0.7189, 0.3425], ["O", 0.0714, 0.0051, 0.0057], ["Y", 0.5761, 0.3085, 0.2392], ["Y", 0.5358, 0.8403, 0.9882], ["Zr", 0.3654, 0.1239, 0.4185], ["O", 0.5066, 0.0996, 0.3099], ["Zr", 0.9835, 0.6335, 0.2466], ["O", 0.208, 0.1976, 0.5475], ["O", 0.3975, 0.3, 0.3605], ["Zr", 0.5415, 0.5234, 0.0239], ["Y", 0.871, 0.0291, 0.3977], ["O", 0.0813, 0.8049, 0.227], ["O", 0.131, 0.1145, 0.7881], ["O", 0.3153, 0.4289, 0.6476], ["O", 0.9439, 0.4944, 0.8848], ["O", 0.6186, 0.2329, 0.8403], ["Zr", 0.0576, 0.2695, 0.4549], ["O", 0.2429, 0.8956, 0.7325], ["O", 0.734, 0.1088, 0.5457], ["Y", 0.8982, 0.2852, 0.206], ["O", 0.2442, 0.4608, 0.0692], ["O", 0.4441, 0.6672, 0.9045], ["O", 0.9986, 0.163, 0.3151], ["O", 0.3086, 0.6766, 0.6582], ["O", 0.5531, 0.2776, 0.6137], ["O", 0.6789, 0.5149, 0.8769], ["Zr", 0.0806, 0.4553, 0.9959], ["Zr", 0.0203, 0.1651, 0.9375], ["Y", 0.4512, 0.233, 0.9647], ["Y", 0.3625, 0.8415, 0.5519], ["O", 0.8572, 0.1932, 0.029], ["O", 0.4497, 0.3678, 0.1103], ["O", 0.8451, 0.6258, 0.5913], ["Zr", 0.6227, 0.4051, 0.7515], ["O", 0.364, 0.1884, 0.7735], ["Zr", 0.1434, 0.7367, 0.7581], ["Zr", 0.6315, 0.0367, 0.207], ["O", 0.3728, 0.5746, 0.4062], ["O", 0.4549, 0.0334, 0.5713], ["O", 0.934, 0.4814, 0.1435], ["O", 0.3429, 0.8377, 0.328], ["O", 0.025, 0.9227, 0.4318], ["O", 0.6312, 0.399, 0.4048], ["O", 0.7646, 0.9374, 0.267], ["Zr", 0.727, 0.1124, 0.9311], ["Y", 0.7029, 0.7039, 0.4919], ["O", 0.1732, 0.7644, 0.4816], ["O", 0.2828, 0.168, 0.0266], ["O", 0.0253, 0.7472, 0.8914], ["Y", 0.4611, 0.4253, 0.4976], ["O", 0.2544, 0.984, 0.4894], ["O", 0.6691, 0.0117, 0.7703], ["O", 0.1076, 0.6321, 0.0902], ["O", 0.6731, 0.4538, 0.1151], ["Y", 0.2667, 0.0159, 0.8992], ["Zr", 0.8211, 0.0099, 0.6687], ["O", 0.6054, 0.1695, 0.0788], ["O", 0.7707, 0.3696, 0.6561], ["O", 0.464, 0.0103, 0.8946], ["O", 0.8829, 0.0928, 0.8273], ["O", 0.4299, 0.6393, 0.1349], ["Zr", 0.1826, 0.9094, 0.3377], ["O", 0.4656, 0.4235, 0.8721], ["Zr", 0.2097, 0.2798, 0.7108], ["O", 0.1569, 0.3773, 0.3484], ["Zr", 0.0596, 0.8235, 0.0417], ["O", 0.6587, 0.6943, 0.0377], ["O", 0.0788, 0.3768, 0.6066], ["O", 0.5255, 0.773, 0.4776], ["O", 0.8883, 0.7332, 0.1032], ["O", 0.8918, 0.3387, 0.4257], ["Zr", 0.4631, 0.7148, 0.3128], ["Y", 0.9347, 0.4784, 0.6881], ["Zr", 0.7339, 0.7745, 0.1933], ["Y", 0.2499, 0.2886, 0.1861], ["O", 0.7356, 0.1871, 0.2943], ["Y", 0.1167, 0.0076, 0.6192], ["O", 0.0337, 0.5933, 0.4072], ["O", 0.2501, 0.0923, 0.2874], ["O", 0.8097, 0.8718, 0.5476], ["O", 0.5397, 0.5384, 0.6523], ["Y", 0.8145, 0.5681, 0.0026], ["O", 0.6357, 0.6627, 0.3048], ["Zr", 0.2832, 0.6428, 0.0328], ["O", 0.2439, 0.8253, 0.0003]]}, "run_times": ["r²SCAN and HSE06 on the channel's crystal in our DFT code (8 atoms): 8 s on 16 vCPUs (Intel Xeon).", "melt, quench and vibrations of the glass with PET-MAD, 6 runs (98 atoms): 1,517 to 1,562 s each on 4 vCPUs (AMD EPYC).", "r²SCAN relaxation of the glass in our DFT code, 6 runs (98 atoms): 111 to 409 s each on 16 vCPUs (AMD EPYC).", "levels of the glass in our DFT code, once with HSE06 and twice with dielectric-dependent PBE0, 6 runs (98 atoms): 197 to 481 s each on 16 vCPUs (AMD EPYC, Intel Xeon).", "melt and quench of the insulator on the channel with PET-MAD, 10 runs (278 atoms): 1,093 to 1,462 s each on 16 vCPUs (AMD EPYC).", "r²SCAN relaxation of the stack in our DFT code, 10 runs (374 atoms): 188 to 637 s each on 16 vCPUs (AMD EPYC, Intel Xeon)."]}